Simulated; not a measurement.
{"formula": "VCrAlC", "space_group": "P-3m1", "property": "phonon-limited electrical resistivity", "method": {"name": "An attempt at harmonic phonons and their coupling to each spin's electrons by linear response in PBEsol, without spin–orbit coupling", "program": "dft", "known_error": "It leaves out magnons and disorder of the spins, and in our tests it gave 0.24 to 0.79 times the measured resistivities of seven magnets that are ordered at 300 K, and Fe's current a polarisation of 21%, against 77% measured in a film (arXiv:2412.20531)."}, "notes": ["It's in PBEsol since we don't run r²SCAN's linear response on magnets.", "The remaining notes are on the crystal's structure and ground state.", "r²SCAN puts the magnetic metals Cr, Fe and Co too low in energy beside many of their compounds, so one that has been made can seem unstable, most of all where that element is among its competing phases.", "r²SCAN can give a metal moments that are too large, or that the real one lacks, and can choose the wrong order."], "caution": "The crystal's structure or ground state is in some doubt; see the notes after the results.", "structure": {"cell": {"a": 2.867, "c": 13.026}, "sites": [["V", "2d", "1/3", "2/3", 0.0871], ["Cr", "2d", "1/3", "2/3", 0.4162], ["Al", "2d", "1/3", "2/3", 0.7464], ["C", "1a", 0, 0, 0], ["C", "1b", 0, 0, 0.5]], "relaxed_in": "r²SCAN", "starting_structure": "a calculated one from the Materials Project"}, "values": {"resistivity_300K_microohm_cm": null}, "ground_state": {"method": "r²SCAN", "program": "dft", "energy_above_hull_meV_per_atom": 75, "magnetic_order": "antiferromagnetic"}, "notes_on_the_results": {"notes": ["No value is given. PBEsol loses its moments, so the response would be of another state than the ground state's. Either state may be the real one.", "The remaining notes are on the crystal's structure and ground state.", "In its magnetic order, a distortion strains the crystal by up to 0.4% and shifts atoms by up to 0.03 Å, which is averaged out in the structure that is given."]}, "run_times": {"this_property": ["PBEsol single point (16 atoms, 64 k-points, spin-polarised): 17 s on 4 vCPUs (Intel Xeon).", "PBEsol single point, 2 runs (16 atoms, 480 k-points): 10 s and 18 s (spin-polarised) on 16 vCPUs (Intel Xeon).", "PBEsol relaxation (16 atoms, 240 k-points, 5 steps): 19 s on 16 vCPUs (Intel Xeon).", "Together these used 14 vCPU-minutes."]}}